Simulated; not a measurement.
{"formula": "C12H8O4Pb", "space_group": "C2/c", "property": "band gap under pressure", "method": {"name": "r²SCAN+rVV10, from cells of slightly less and more volume with the shape and atoms relaxed, at 0 K", "program": "dft", "known_error": "In our tests of r²SCAN on nine mostly stiff crystals without moments, the gap's dE/d ln V was on average 1.0 eV from the measured one and its dE/dP 7 meV per GPa, though a soft crystal's error per GPa can be many times that."}, "notes": ["The slopes leave out spin–orbit coupling, which can change them.", "The remaining notes are on the crystal's structure and ground state.", "The gap in r²SCAN+rVV10 is typically 20 to 30% too narrow, by our tests."], "structure": {"cell": {"a": 24.713, "b": 5.39, "c": 7.761, "beta": 96.48}, "sites": [["Pb", "4e", 0, 0.1592, 0.25], ["H", "8f", 0.0949, 0.4368, 0.5232], ["H", "8f", 0.1569, 0.1161, 0.5511], ["H", "8f", 0.1719, 0.2715, 0.8157], ["H", "8f", 0.2359, 0.1456, 0.1485], ["C", "8f", 0.0728, 0.2252, 0.8729], ["C", "8f", 0.11, 0.4265, 0.9375], ["C", "8f", 0.1612, 0.4261, 0.8947], ["C", "8f", 0.1975, 0.1758, 0.529], ["C", "8f", 0.205, 0.4026, 0.4465], ["C", "8f", 0.2419, 0.0284, 0.5831], ["O", "8f", 0.0263, 0.2088, 0.9299], ["O", "8f", 0.0863, 0.0722, 0.7619]], "relaxed_in": "r²SCAN+rVV10", "starting_structure": "a measured one from the Crystallography Open Database"}, "values": {"gap_slope_with_pressure_meV_per_GPa": -91.1, "gap_slope_with_log_volume_eV": 1.7, "least_direct_gap_slope_with_log_volume_eV": 1.61, "hydrostatic_bulk_modulus_GPa": 18.7}, "ground_state": {"method": "r²SCAN+rVV10", "program": "dft", "energy_above_hull_meV_per_atom": 183, "band_gap_eV": 2.11, "band_gap_with_spin_orbit_eV": 2.1, "magnetic_order": "none"}, "notes_on_the_results": {"notes": ["With 2% less and more volume (steps of 0.02 in ln V), and the shape and atoms relaxed, the pressure changes by +0.40 and −0.34 GPa, which is a bulk modulus of 18.7 GPa. Each 1% of volume changes a by −0.06%, b by 0.56% and c by 0.51%, and the angles too.", "The r²SCAN+rVV10 gap changes by −34 meV when squeezed and by +34 meV when stretched, so dE/d ln V is 1.70 eV and dE/dP is −91.1 meV per GPa.", "The least direct gap changes by −32 meV when squeezed and by +32 meV when stretched, so its dE/d ln V is 1.61 eV and its dE/dP is −86.3 meV per GPa."]}, "run_times": {"this_property": ["r²SCAN+rVV10 relaxation in a fixed cell, 7 runs (50 atoms, 80 k-points): from 35 s (1 step) to 1.8 min (8 steps) on 16 vCPUs (Intel Xeon), summing to 7.9 min.", "r²SCAN+rVV10 single point with band energies, 3 runs (50 atoms, 25 k-points, bands at 23 k-points): 13 to 18 s each on 16 vCPUs (Intel Xeon), summing to 48 s.", "Together these used 2.3 vCPU-hours."]}}